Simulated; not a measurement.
{"formula": "RuBrCl3", "space_group": "C2/m", "property": "band gap", "method": {"name": "HSE06, without phonons or spin–orbit coupling", "program": "dft", "known_error": "In our one test on a magnet of a 4d or 5d metal HSE06's gap was about 2 eV wider than the measured one, and in 44 magnetic insulators of 3d metals it missed by 0.7 eV on average."}, "notes": ["Whether the gap is direct is judged in the zone of the magnetic cell, which is twice as large as the crystal's primitive cell and folds its bands.", "The remaining notes are on the crystal's structure and ground state.", "r²SCAN+rVV10 can choose the wrong magnetic order, or give one to a crystal that really has none."], "caution": "The crystal's structure or ground state is in some doubt; see the notes after the results.", "structure": {"cell": {"a": 11.446, "b": 7.239, "c": 7.902, "beta": 132.49}, "sites": [["Ru", "4g", 0, 0.2454, 0], ["Br", "4i", 0.2998, 0, 0.8114], ["Cl", "4i", 0.1897, 0, 0.179], ["Cl", "8j", 0.0094, 0.2475, 0.2947]], "relaxed_in": "r²SCAN+rVV10", "starting_structure": "a calculated one from the Open Quantum Materials Database"}, "values": {"band_gap_eV": 1.92, "gap_type": "indirect", "least_direct_gap_eV": 1.98}, "ground_state": {"method": "r²SCAN+rVV10", "program": "dft", "energy_above_hull_meV_per_atom": 1, "band_gap_eV": 0.77, "magnetic_order": "antiferromagnetic"}, "notes_on_the_results": {"notes": ["The remaining notes are on the crystal's structure and ground state.", "The ground state leaves out spin–orbit coupling, which is strong on Ru, and can change or remove the moments, and with them the order and any gap."]}, "run_times": {"this_property": ["HSE06 single point with band energies (20 atoms, 3×3×3 k-mesh, bands at 11 k-points, spin-polarised): 86 s on 16 vCPUs (Intel Xeon)."]}}